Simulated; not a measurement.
{"formula": "Pb2ZrTiO6", "space_group": "R3m", "property": "point defect", "of": {"defect": "Ta on Ti's site"}, "method": {"name": "DD-RSH-CAM supercell at one k-point, with the atoms relaxed from where r²SCAN left them after a search in PBEsol, and corrected for its size, with r²SCAN's changes of energy in a larger supercell of 130 atoms", "program": "VASP 6.6.1, with our DFT code for the band gap and the permittivities, and pydefect 0.10.1 for the correction", "known_error": "Seventeen donors' levels were 0.19 eV from measured ones on average, but the six deeper than 0.1 eV were 0.4 off and the worst 1.7; those tests had no larger supercell and no relaxation in the hybrid. This method failed a later check on impurities of many sorts, though it would have passed without the cases in Ge. It missed 6 of 24 measured levels, and we allowed at most a fifth. With each missed one put at a band edge, it was off by 19% of the gap on average, and a guess of mid-gap by 28%. That leaves out 82 more, which it hadn't settled or hadn't been run for. Of the 17 in hosts other than Ge it missed 3, and was off by 14%, against that guess's 25%."}, "notes": ["Charges from +1 to −1 were calculated, in a supercell of 60 atoms whose images lie 10.0 Å apart. There, at one mean-value k-point, away from Γ, VASP relaxed twelve defect structures with PBEsol, and then, with r²SCAN, the best at each charge that the defect held. A relaxation stops, often at its first step in the second functional, once it is predicted to gain under 4 meV more in the first or 8 meV in the second, and that gain is counted. One that runs out of steps may have up to 50 meV left. The size correction (after Kumagai and Oba) uses a static permittivity of 30 to 171 by axis.", "Only the nearest neighbours are listed, so longer bonds may be left out.", "Spin–orbit coupling is left out, though it is strong in the 5d shell of Ta, so any level or spin that involves that shell is less sure.", "The remaining notes are on the crystal's structure and ground state.", "In a wide-gap oxide of Ti, V, Nb, Ta, Mo or W, the gap in r²SCAN is typically 0 to 15% below the measured edge of absorption, by our tests."], "caution": "Some of these results are doubtful; see the notes after them.", "structure": {"cell": {"a": 5.735, "c": 14.245}, "sites": [["Pb", "3a", 0, 0, 0], ["Pb", "3a", 0, 0, 0.4975], ["Zr", "3a", 0, 0, 0.7296], ["Ti", "3a", 0, 0, 0.2297], ["O", "9b", 0.1667, 0.8333, 0.2936], ["O", "9b", 0.1768, 0.8232, 0.7987]], "relaxed_in": "r²SCAN", "starting_structure": "a calculated one from the Materials Project"}, "values": {"host_band_gap_eV": 4.36, "stable_charges": null, "transition_levels": [{"charges": "+1/0", "above_valence_band_eV": null, "below_conduction_band_eV": null}]}, "ground_state": {"method": "r²SCAN", "program": "our DFT code", "energy_above_hull_meV_per_atom": 31, "magnetic_order": "none"}, "notes_on_the_results": {"notes": ["VASP then relaxed the perfect cell and two of the defect's structures in DD-RSH-CAM, on the same lattice. The perfect cell's atoms moved by up to 0.05 Å, which gained 0.11 eV, and the defect's structures were given the same moves beforehand. The valence-band top is the perfect cell's highest level, moved by r²SCAN's step from its k-point to the true top. The gap of 4.36 eV is DD-RSH-CAM's by our DFT code on r²SCAN's structure, less the 0.01 eV by which relaxing narrowed it at the cell's k-point. These values leave out spin–orbit coupling, which narrows the ground state's gap by 0.04 eV. DD-RSH-CAM's share of exact exchange falls from 100% at short range to 16% at long range, which is the inverse of the crystal's electronic permittivity, and is half way between at 0.3 Å. Where a band edge is made of d levels whose shell isn't full, DD-RSH-CAM's gap can be far too wide: by 1 to 3 eV in the monoxides from MnO to NiO (Liu et al., 2020, J. Phys.: Condens. Matter 32, 015502). In our tests it is 0.7 eV too wide in TiO₂, whose shell is empty, and in LiCoO₂, whose cobalt has no moment, it is 6.5 eV where HSE06 gives 4.2.", "The study in r²SCAN has these doubts. An electron traps itself beside it by 0.44 eV, and in the perfect crystal by 0.39 eV, so the defect hardly binds it, and the energy and levels at a charge of 0 aren't counted. The hybrid started only from its structures, so a level beside a charge of 0 isn't settled here either.", "With r²SCAN, VASP also relaxed the states that are stable or nearly so in a larger supercell, of 130 atoms whose images lie 12.8 Å apart, and corrected them likewise. That changed their energies by −0.01 eV at +1 and −0.04 eV at 0. DD-RSH-CAM wasn't run in that cell, and its energies at those charges are given the same changes.", "As the Fermi level rises through the gap, the defect's charge seems to go from +1 to 0. (+1/0) isn't settled, and came out 3.03 eV above the valence-band top and 1.33 eV below the conduction-band bottom. No negative state was found to be stable in the gap (but no starting structure put a second electron into the first one's distortion).", "Counting from the valence-band top, the study from r²SCAN's energies, in HSE06's gap of 3.9 eV, has (+1/0) at 3.45 eV. That puts (+1/0) 0.44 eV below HSE06's conduction-band bottom. That study's energy at a charge of 0 isn't plain r²SCAN's, whose self-interaction tends to spread a carrier. The trapped electron's energy is taken from its orbital, as calculated in the same structure without that carrier. Not all of that study's levels are settled.", "At a charge of +1, it has 6 O at 1.92 to 2.05 Å, where Ti had 6 O at 1.87 to 2.11 Å. At a charge of 0, with one unpaired electron and 96% of the atoms' spin on one Ti, it has 6 O at 1.92 to 2.06 Å, where Ti had 6 O at 1.87 to 2.11 Å.", "The defect's own relaxation in DD-RSH-CAM gained 0.01 eV at +1 and 0.09 eV at 0. With self-interaction taken out, the study in r²SCAN traps an electron 0.44 eV from the conduction-band bottom, at a charge of 0. Methods can differ by half an eV or more on such a carrier, even on one structure.", "The following capture's numbers are only for information, and aren't settled, since its level isn't. At a charge of 0 the defect can capture a hole from the valence-band top, which frees 3.03 eV. The atoms then move, by 2.9 amu^½ Å in mass-weighted distance, and give 0.79 eV to phonons, so the emission peaks at 2.24 eV. Of that relaxation, 0.09 eV is the correction for the cell's size, mostly for the ions' polarisation beyond it. The motion and its forces are only those within the cell. By the forces that set off that motion, the phonons' mean energy is 81 meV, and so the Huang–Rhys factor is 9.8. That makes the band 0.59 eV wide at half its height in the cold, and 0.62 eV at 300 K. The two states' parabolas cross 1.6 eV up, which is the classical barrier to capture without light. Any error in DD-RSH-CAM's gap passes into these energies.", "Where Ta has a partly filled d or f shell, its levels are less sure, since its starting structures and spins come from semilocal functionals, and a hybrid too can misplace such a shell. At a charge of −1 the extra electrons spread widely from each of the search's usual starting structures that settled in PBEsol, whose conduction band lies too low. So four distorted starting structures were relaxed again at a k-point where that band lies 0.11 eV higher. None gave a settled structure with those electrons localised in the gap. A DX centre isn't ruled out.", "This defect has settled charges or levels only in r²SCAN, so no other functional confirms them.", "The remaining notes are on the crystal's structure and ground state.", "Another structure of this formula, one from the Materials Project in space group P4mm, lies 10 meV per atom below the crystal."]}, "run_times": {"this_property": ["Our DFT code, r²SCAN DFPT permittivity and Born charges with their ground state (10 atoms, 4×4×4 k-mesh, further k-points of its own for the field's response): 16 s on 4 vCPUs (AMD EPYC).", "Our DFT code, RPA@r²SCAN dielectric matrix at one q-point with its ground state (10 atoms, 4 k-points, 1,214 empty bands, 150 eV screening cutoff): 10 s on 16 vCPUs (AMD EPYC).", "Our DFT code, DD-RSH-CAM single point (10 atoms, 50 k-points): 21 s on 16 vCPUs (AMD EPYC).", "Our DFT code, DD-RSH-CAM's screened stand-in single point with band energies (10 atoms, 50 k-points, bands at 3 k-points): 44 s on 16 vCPUs (AMD EPYC).", "Our DFT code, r²SCAN single point (10 atoms, 4×4×4 k-mesh): 6 s on 4 vCPUs (AMD EPYC).", "Our DFT code, HSE06 single point with band energies (10 atoms, 50 k-points, bands at 3 k-points): 34 s on 16 vCPUs (AMD EPYC).", "Our DFT code, r²SCAN single point with band energies (10 atoms, 5×5×5 k-mesh, bands at 4 k-points): 7 s on 4 vCPUs (AMD EPYC).", "Our DFT code, r²SCAN DFPT Γ-point phonons, permittivity and Born charges with their ground state (10 atoms, 4×4×4 k-mesh, further k-points of its own for the field's response): 17 s on 16 vCPUs (AMD EPYC).", "Our DFT code, r²SCAN DFPT Γ-point phonons with their ground state (10 atoms, 320 k-points): 36 s on 16 vCPUs (AMD EPYC).", "pydefect, finite-size charge corrections, 20 runs: 2 to 3 s each on 4 vCPUs, summing to 50 s.", "Its runs, timed or not, include those on the perfect crystal, and the semilocal search for the defect's structures."]}}